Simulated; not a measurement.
{"formula": "Be5Te3Se2", "space_group": "I-4m2", "property": "point defect", "of": {"defect": "F on Se's site"}, "method": {"name": "r²SCAN supercell at one k-point, searched from several starting structures in PBEsol, corrected for its size, and set against HSE06's band edges", "program": "VASP 6.6.1, with our DFT code for the band edges and the permittivity, and pydefect 0.10.1 for the correction"}, "notes": ["Charges from +1 to −1 were calculated, in a supercell of 90 atoms whose images lie 11.6 Å apart. There, at one mean-value k-point, away from Γ, VASP relaxed eleven defect structures with PBEsol, and then, with r²SCAN, the best at each charge that the defect held. A relaxation stops, often at its first step in the second functional, once it is predicted to gain under 4 meV more in the first or 8 meV in the second, and that gain is counted. One that runs out of steps may have up to 50 meV left. The size correction (after Kumagai and Oba) uses a static permittivity of 8.0 to 8.2 by axis.", "F₂ is taken as no richer than at 1000 K and 1 bar, and all else is at 0 K.", "The remaining notes are on the crystal's structure and ground state.", "The gap in r²SCAN is typically 20 to 30% too narrow, by our tests.", "With spin–orbit coupling a gap in r²SCAN is usually too narrow, so it needn't be nearer the real one than the gap without."], "caution": "Some of these results are doubtful; see the notes after them.", "values": {"host_band_gap_eV": 2.66, "stable_charges": null, "transition_levels": [{"charges": "+1/0", "above_valence_band_eV": null, "below_conduction_band_eV": null}, {"charges": "0/-1", "above_valence_band_eV": null, "below_conduction_band_eV": null}], "formation_energy_with_fermi_level_at_valence_band_top_eV": {"+1": 0.84, "0": null, "-1": 4.76}, "formation_energy_with_fermi_level_in_mid_gap_eV": null, "growth_for_these_energies": {"favours_the_defect": "most", "chemical_potentials_from_elements_at_0_K_eV": {"F": -5.25, "Se": -1.88}, "in_equilibrium_with": ["the phases into which the crystal would decompose, in its place", "elemental Be", "solid BeSe from the Materials Project", "solid BeF₂ from the Materials Project"]}, "unpaired_electrons": {"+1": 0, "0": 1, "-1": 0}}, "structure": {"cell": {"a": 3.871, "c": 27.197}, "sites": [["Be", "2a", 0, 0, 0], ["Be", "4e", 0, 0, 0.1968], ["Be", "4e", 0, 0, 0.4098], ["Te", "2c", 0, 0.5, 0.25], ["Te", "4f", 0, 0.5, 0.6437], ["Se", "4f", 0, 0.5, 0.0451]], "relaxed_in": "r²SCAN", "starting_structure": "a calculated one, made by putting other elements into a structure from the Materials Project or the Crystallography Open Database and relaxing it with the learned potential PET-OMat"}, "ground_state": {"method": "r²SCAN", "program": "our DFT code", "energy_above_hull_meV_per_atom": 34, "magnetic_order": "none"}, "notes_on_the_results": {"notes": ["Aligned by the mean electrostatic potential, HSE06's valence-band top lies 0.30 eV below r²SCAN's, and its conduction-band bottom 0.03 eV above r²SCAN's, whose gap is 2.33 eV with the supercell's settings. These values leave out spin–orbit coupling, which narrows the ground state's gap by 0.27 eV. Unless it is said below, a deep level stays put while those edges move, so its depth changes by that edge's shift.", "At a charge of +1, it has 2 Be at 1.62 Å, where Se had 4 Be at 2.29 Å (of which 2 Be are now 3.58 to 3.64 Å away), and lies 1.0 Å off the site. At a charge of −1, it has 2 Be at 1.59 Å, where Se had 4 Be at 2.29 Å (of which 2 Be are now 3.14 Å away), and lies 1.2 Å off the site, and one Be atom has moved 1.1 Å off its site. At a charge of 0 the defect has the localised electron. It is shared by two Be, which close from 4.69 to 3.92 Å and hold 25% and 20% of its orbital.", "These energies put the crystal 34 meV per atom above its competing phases of other formulas, so it is taken as level with them, which narrows the chemical potentials' range or fixes them.", "The following capture's numbers are only for information, and aren't settled, since the energy of one of its two charges isn't. At a charge of 0 the defect can capture a hole from the valence-band top, which frees 1.92 eV. The atoms then move, by 2.6 amu^½ Å in mass-weighted distance, and give 0.60 eV to phonons, so the emission peaks at 1.32 eV. Of that relaxation, 0.06 eV is the correction for the cell's size, mostly for the ions' polarisation beyond it. The motion and its forces are only those within the cell. By the forces that set off that motion, the phonons' mean energy is 43 meV, and so the Huang–Rhys factor is 14. That makes the band 0.38 eV wide at half its height in the cold, and 0.46 eV at 300 K. The two states' parabolas cross 0.73 eV up, which is the classical barrier to capture without light. Any error in HSE06's gap passes into these energies.", "At a charge of 0 the electron is loosely trapped. In our tests such ones came out up to 1.1 eV deeper than in HSE06, so that charge's energy and levels aren't settled. That charge may be the lowest in mid-gap, so the energy there isn't settled.", "These numbers aren't settled, and are only for information. The charges that came out stable are +1, 0 and −1. With the Fermi level at the valence-band top, the formation energy came out at 2.76 eV at a charge of 0. A localised carrier's energy is from an orbital of the distorted cell without it, and moves with its band edge from r²SCAN to HSE06. Counted from the valence-band top, the runs put the level (+1/0) at 1.92 eV and the level (0/−1) at 2.00 eV. In mid-gap the formation energy came out at 2.17 eV.", "Only the nearest neighbours are listed, so longer bonds may be left out. HSE06 often makes so wide a gap too narrow, by a few tenths of an eV or, in the widest, by over 2 eV, so levels may lie further from one edge or both than is given, and one just inside the true gap may be missed. The edges' error also passes into the formation energies of charged states, and of those with a shallow or localised carrier."], "on_the_method": {"known_error": "Twenty donors' levels were 0.15 eV from measured ones on average, but the seven deeper than 0.1 eV were 0.4 off and the worst 1.4; formation energies were 0.5 eV off for Schottky and Frenkel pairs, nearly all in halides, and a like calculation of neutral oxygen vacancies was 0.8 eV off."}}, "run_times": {"this_property": ["Our DFT code, r²SCAN single point (10 atoms, 49 k-points): 9 s on 4 vCPUs (AMD EPYC).", "Our DFT code, HSE06 single point with band energies (10 atoms, 49 k-points, bands at 3 k-points): 67 s on 16 vCPUs (AMD EPYC).", "Our DFT code, r²SCAN single point with band energies (10 atoms, 144 k-points, bands at 4 k-points): 11 s on 4 vCPUs (AMD EPYC).", "Our DFT code, r²SCAN DFPT Γ-point phonons, permittivity and Born charges with their ground state (10 atoms, 81 k-points, further k-points of its own for the field's response): 34 s on 16 vCPUs (AMD EPYC).", "pydefect, finite-size charge corrections, 13 runs: 2 to 5 s each on 4 vCPUs (AMD EPYC), summing to 39 s.", "Its runs, timed or not, include those on the perfect crystal, and any on an element, but not those behind its hull of competing phases."]}}